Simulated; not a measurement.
{"formula": "MnRh6Ga", "space_group": "P4/mmm", "property": "electric field gradients and quadrupole couplings", "method": {"name": "r²SCAN", "program": "dft", "known_error": "In our tests on 74 crystals, none a known magnet or with a U, 83 quadrupole couplings lay typically 10% from the measured ones, but small ones can be far off, and in four salts with nearly degenerate d orbitals Fe's Mössbauer splittings were mostly 1.6 to 3 times too large."}, "notes": ["The gradients are for atoms at rest. Vzz is the tensor's principal value of largest size. A coupling is the size of eQVzz/h, for the isotope's tabulated quadrupole moment Q (Stone, IAEA, INDC(NDS)-0833, 2021). A site's number counts its element's sites in the structure's order.", "The gradients are those of the magnetic state, whose order, uneven filling of the orbitals or slight distortion can give a site a gradient or an asymmetry that the structure's symmetry forbids. Where it makes a site's atoms differ, the largest is given. An NQR line leaves out the hyperfine field of that order, which would split it.", "The remaining notes are on the crystal's structure and ground state.", "r²SCAN can give a metal moments that are too large, or that the real one lacks, and can choose the wrong order."], "caution": "Some of these results are doubtful; see the notes after them.", "values": {"sites": {"Mn": {"Vzz_1e21_V_per_m2": 0.12, "asymmetry": 0.0, "isotope": "55Mn", "quadrupole_coupling_size_MHz": 0.972, "highest_NQR_line_MHz": 0.292}, "Rh1": {"Vzz_1e21_V_per_m2": -1.81, "asymmetry": 0.79}, "Rh2": {"Vzz_1e21_V_per_m2": -1.67, "asymmetry": 0.11}, "Ga": {"Vzz_1e21_V_per_m2": 0.33, "asymmetry": 0.0, "Vzz_axis": "along c", "isotope": "69Ga", "quadrupole_coupling_size_MHz": 1.37, "highest_NQR_line_MHz": 0.683}}}, "structure": {"cell": {"a": 5.378, "c": 3.79}, "sites": [["Mn", "1a", 0, 0, 0], ["Rh", "2f", 0, 0.5, 0], ["Rh", "4k", 0.2495, 0.2495, 0.5], ["Ga", "1c", 0.5, 0.5, 0]], "relaxed_in": "r²SCAN", "starting_structure": "a calculated one from the Alexandria database"}, "ground_state": {"method": "r²SCAN", "program": "dft", "energy_above_hull_meV_per_atom": 73, "magnetic_order": "antiferromagnetic"}, "notes_on_the_results": {"notes": ["By Löwdin's projections, Ga's p orbital along the axis of Vzz holds 0.77 electrons, and the two across it 0.81 each on average. These counts move charge from anions to cations, so they compare only between sites with like neighbours, and to about 0.03 electron. In our tests an imbalance of under 0.2 electron followed the gradient poorly.", "At Mn, Rh1 and Rh2, a coarser mesh of k-points may change the gradient by up to a quarter, or by 0.04 × 10²¹ V/m² where it is small."]}, "run_times": {"this_property": ["r²SCAN single point with electric field gradients, 2 runs (16 atoms, spin-polarised): 38 s (400 k-points) and 54 s (882 k-points) on 16 vCPUs (Intel Xeon).", "r²SCAN single point (16 atoms, 400 k-points, spin-polarised): 55 s on 16 vCPUs (Intel Xeon).", "Together these used 39 vCPU-minutes."]}}